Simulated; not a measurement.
{"subject": "GaAs with Te on 3.12% of the As sites (6.9×10²⁰ cm⁻³)", "series": ["Dopants on 3.12% of the As sites of GaAs (6.9×10²⁰ cm⁻³)", "Te on As in GaAs"], "host": {"name": "GaAs", "space_group": "F-43m", "conventional_vectors_ang": {"a": [5.668, 0.0, 0.0], "b": [0.0, 5.668, 0.0], "c": [0.0, 0.0, 5.668]}, "about": "Its lattice was relaxed beforehand in our DFT code, with r²SCAN.", "conduction_edge_at": "Γ", "valence_edge_at": "Γ"}, "cell": {"about": "One neutral dopant in a periodic cell with the undoped lattice, so the dopants form an ordered array, all of them substitutional, with no pairs, clusters or compensating defects. It doesn't show whether so much can be dissolved, or how much of it would be active in a real sample. In particular, one neutral dopant can't form a negative DX centre by taking another's electron.", "formula": "Ga32As31Te", "nearest_dopants_apart_ang": 11.3, "vectors_ang": [[11.336, 0.0, 0.0], [0.0, 11.336, 0.0], [0.0, 0.0, 11.336]]}, "structure": {"method": "r²SCAN in VASP 6.6.1 (our patched build), on a k-mesh of 3×3×3, through Γ, with our own optimiser. PBEsol first relaxed 6 starts with no symmetry in a cell of 64 atoms: the dopant on its site, with its neighbours moved out or in, with a bond broken in either of two ways, and shaken. r²SCAN then relaxed the lowest few there, each with the symmetry that it nearly had, and the best once more with no symmetry and a bond stretched. A form with less symmetry is taken only if it's lower by about 0.03 eV. In r²SCAN, a dopant whose valence differs from the replaced atom's began with a moment, and unless one is given lost it, or was lower without it. A hybrid's own relaxation, which wasn't run, might trap a carrier that this leaves free.", "site": "As site, beside 4 Ga", "point_group": "-43m", "keeps_the_site's_symmetry": true, "dopant's_move_ang": 0.0, "bonds_ang": ["Ga 2.677", "Ga 2.677", "Ga 2.677", "Ga 2.677"], "the_replaced_atom's_bonds_ang": ["Ga 2.454", "Ga 2.454", "Ga 2.454", "Ga 2.454"], "atoms_near_the_dopant_ang": ["Te 0.000 0.000 0.000", "Ga 1.546 -1.546 1.545", "Ga 1.546 1.545 -1.546", "Ga -1.546 -1.546 -1.546", "Ga -1.546 1.545 1.545", "As 0.015 2.862 2.862", "As -0.015 2.862 -2.862", "As -0.015 -2.862 2.862", "As 0.015 -2.862 -2.862", "As 2.862 0.015 2.862", "As 2.862 -0.015 -2.862", "As 2.862 2.862 0.015", "As 2.862 -2.862 -0.015", "As -2.862 -0.015 2.862", "As -2.862 0.015 -2.862", "As -2.862 2.862 -0.015", "As -2.862 -2.862 0.015"]}, "lattice_strain": {"method": "r²SCAN in VASP 6.6.1 (our patched build): the doped cell's stress, less the undoped cell's and corrected for the plane waves' cutoff and the forces left on its atoms, over the host's stiffness. This is the strain that would free the cell, to first order, averaged over the dopant's orientations. It includes the free carriers' own effect. The bands below are at the undoped lattice, and the gap's further change is the undoped host's under this strain, in r²SCAN.", "known_error": "Against measured lattices, for 17 dopants in Si, Ge, diamond, GaAs, GaSb and two oxides, the median error in the strain over the dopants' density was 0.25 Å³, or 9%, with every sign right, which passed our check. In those oxides, Nb's in SrTiO₃ was 1% too large, and Sn's in In₂O₃ 37% too small. It has no layered host. ", "mean_linear_strain_percent": 0.481, "linear_strain_over_the_dopants'_density_ang3": 7.01, "gap's_further_change_eV": -0.115}, "bands": {"method": "Each method is a self-consistent run in VASP 6.6.1 (our patched build) on the structure above, with a Gaussian smearing of 0.08 eV and no spin–orbit coupling. Our own script unfolds its orbitals by projecting them on the host's Bloch states. A doped cell's band edge is where most of the weight of the host's edge state has gone, so the dopant's own states may lie in the gap beyond it. Where the dopant splits degenerate states, an edge or valley is the mean of those that fold onto one k-point of the cell. Changes are from the same cell with no dopant, and an edge's own shift is against the mean potential at the cores of the host's atoms beyond the dopant's neighbours. A share on an atom is that of the weight within all the atoms' spheres. Carriers count as free where over half of their orbital (or 35%, if that gives a whole number of them) lies on the host's few states nearest the edge, or nearly all on its nearest dozen, and the edge itself holds some. Two filled orbitals that share one such state evenly count as one. The plane waves reach 430 eV, with the PAW files As_GW, Ga_d_GW and Te_GW. The undoped host's Fermi surface for that many carriers comes from fine k-meshes of its primitive cell, in the same method, at 0 K, and gives the rigid bands' values. The unfolded band's shift and slope at 4 pairs of k-points then give the values with the dopant, and those with the same carriers in a uniform background in its place. Those points lie away from the array's Bragg planes, on HSE06's surface for the nearest of 0.5, 1, 2 or 3 carriers in the cell. An ordered array also slows an orbital just by mixing in the host's states that it folds nearby, as a random alloy wouldn't. So the slope is divided by that which the same mixture of up to 14 of the nearest would have in the rigid bands. The Fermi level and the edges keep the array's repulsion between those states, except among nearly level ones, whose mean is taken. The optical mass is ne²/ε₀ωp², with ωp unscreened, so a measured plasma edge lies lower by about √ε∞. It has no enhancement by phonons. None of these functionals has the carriers' dynamical screening, which narrows a real doped crystal's gap, and only the hybrid has part of their exchange. The absorption edge is the lowest vertical transition that the carriers don't block, whether or not it's allowed, with no excitons or band tails. The band that holds no carriers is taken to shift as its edge does. The array folds host states near the conduction edge onto each other, and the dopant's self-consistent potential mixes them. The scattering potential is the root-mean-square matrix element between those that first become nearly level, about 0.42 eV from the edge and 0.96 Å⁻¹ apart, times the cell's volume. Where a second band is nearly level at the same wavevector, the mean includes the element with it too, which may be zero by symmetry. In the Born approximation the rate of scattering between them goes as its square. It isn't a mobility, and says nothing of scattering between other states. It's left out where the dopant mixes them strongly with further levels.", "known_error": "The masses missed our check against measured plasma energies: for 10 pairs of host and dopant, HSE06's median error was 32%, and the meta-GGAs' 19 to 34%. In HSE06, Mo in In₂O₃ got no mass, and counts as a miss. P in Ge was within 1%, Sn in In₂O₃ about 10% too light, C in GaAs 45% too heavy, and Nb in SrTiO₃ 65% too light. Two labs' masses for Al in ZnO themselves differ by a factor of 1.8. The rise of the absorption edge, or of the Fermi level over the valence edge, missed our check: for 10 donors in oxides and GaN, HSE06's was always above the measured one, by a median of 0.24 eV, or 82%, and the meta-GGAs' by 0.23 to 0.29 eV. It had the right order in 39 of the 41 pairs of one lab's samples that differ by over 0.05 eV. The gap's narrowing by carriers missed our check: for Si in β-Ga₂O₃ and Zn in GaAs, HSE06 gave only about 12% of that inferred from measurements, and the meta-GGAs about 5%. In our tests on F in ZnO and Al in Si, a cutoff of 620 eV with finer grids moved the meta-GGAs' change of gap, Fermi level and mass by at most 1%. For Al in 54 atoms of Si, a finer k-mesh moved HSE06's by 3%, 1% and under 1%. The array's shape matters. For 147 dopants in two shapes of cell, scaled to one concentration, r²SCAN's change of gap differed by a median of 0.012 eV (28% of it), and for one in ten by over 0.04 eV, or more than its own size. Between two shapes of cell, for 120 donors and acceptors in r²SCAN, the dopant's effect on the Fermi level differed by a median of 0.006 eV (2% of its depth), and for one in ten by over 0.04 eV (9%). Its effect on the mass differed by under 4% of the mass for nine in ten. ", "HSE06, a screened hybrid": {"k_mesh": "2×2×2, shifted off Γ", "spin": "It was run without spin.", "outcome": "Each dopant gives 1 free electron to the host's conduction band, or 6.9×10²⁰ cm⁻³.", "undoped_gap_eV": 1.304, "gap_change_eV": 0.017, "conduction_edge": {"shift_eV": -0.039, "weight_kept_percent": 97, "on_the_dopant_percent": 0.7}, "valence_edge": {"shift_eV": -0.056, "weight_kept_percent": 100, "on_the_dopant_percent": 2.9}, "next_valleys": [{"band": "conduction", "at": "L", "from_the_edge_when_undoped_eV": 0.411, "change_eV": -0.025}], "free_electrons": {"with_the_dopant": {"fermi_level_above_the_conduction_edge_eV": 0.715, "fermi_level_above_the_valence_edge_eV": 2.036, "absorption_edge's_rise_eV": 0.77, "optical_mass_in_electron_masses": 0.194, "unscreened_plasma_energy_eV": 2.21}, "undoped_in_a_uniform_background": {"gap_change_eV": -0.016, "fermi_level_above_the_conduction_edge_eV": 0.732, "absorption_edge's_rise_eV": 0.754, "optical_mass_in_electron_masses": 0.193, "unscreened_plasma_energy_eV": 2.21}, "undoped_with_rigid_bands": {"fermi_level_above_the_conduction_edge_eV": 0.74, "absorption_edge's_rise_eV": 0.777, "optical_mass_in_electron_masses": 0.195, "unscreened_plasma_energy_eV": 2.2, "states_at_the_fermi_level_per_eV_cm3": 4.4e+21}}, "band_at_the_fermi_surface": {"slope_over_the_undoped_band's": 1.0, "at_each_pair_of_k_points": [1.01, 1.0, 1.0, 1.0], "with_only_the_seven_nearest_put_down_to_the_array": 1.0, "with_the_array's_own_slowing": 1.0, "weight_kept_percent": 98, "on_the_dopant_percent": 1.9, "mostly_in_its_shell": "s", "on_the_replaced_atom_when_undoped_percent": 1.3}, "scattering_potential_for_electrons_eV_ang3": 38.0}, "r²SCAN, a meta-GGA": {"k_mesh": "6×6×6, shifted off Γ", "spin": "It was run without spin.", "outcome": "Each dopant gives 1 free electron to the host's conduction band, or 6.9×10²⁰ cm⁻³.", "gap_change_eV": 0.029, "conduction_edge": {"shift_eV": -0.026, "weight_kept_percent": 98, "on_the_dopant_percent": 0.7}, "valence_edge": {"shift_eV": -0.054, "weight_kept_percent": 99, "on_the_dopant_percent": 2.9}, "next_valleys": [{"band": "conduction", "at": "L", "from_the_edge_when_undoped_eV": 0.409, "change_eV": -0.018}], "free_electrons": {"with_the_dopant": {"fermi_level_above_the_conduction_edge_eV": 0.725, "fermi_level_above_the_valence_edge_eV": 1.68, "absorption_edge's_rise_eV": 0.79, "optical_mass_in_electron_masses": 0.198, "unscreened_plasma_energy_eV": 2.19}, "undoped_in_a_uniform_background": {"gap_change_eV": -0.004, "fermi_level_above_the_conduction_edge_eV": 0.744, "absorption_edge's_rise_eV": 0.776, "optical_mass_in_electron_masses": 0.197, "unscreened_plasma_energy_eV": 2.19}, "undoped_with_rigid_bands": {"fermi_level_above_the_conduction_edge_eV": 0.747, "absorption_edge's_rise_eV": 0.783, "optical_mass_in_electron_masses": 0.197, "unscreened_plasma_energy_eV": 2.19, "states_at_the_fermi_level_per_eV_cm3": 3.3e+21}, "rigid_bands'_change_with_spin_orbit_coupling": {"fermi_level's_depth_eV": -0.001, "optical_mass_percent": 0}}, "band_at_the_fermi_surface": {"slope_over_the_undoped_band's": 1.0, "at_each_pair_of_k_points": [1.0, 1.0, 1.0, 1.0], "with_only_the_seven_nearest_put_down_to_the_array": 1.0, "with_the_array's_own_slowing": 0.99, "weight_kept_percent": 98, "on_the_dopant_percent": 1.8, "mostly_in_its_shell": "s", "on_the_replaced_atom_when_undoped_percent": 1.2}, "scattering_potential_for_electrons_eV_ang3": 31.0}, "TASK, a meta-GGA made for band gaps": {"k_mesh": "6×6×6, shifted off Γ", "spin": "It was run without spin.", "outcome": "Each dopant gives 1 free electron to the host's conduction band, or 6.9×10²⁰ cm⁻³.", "gap_change_eV": 0.01, "conduction_edge": {"shift_eV": -0.047, "weight_kept_percent": 97, "on_the_dopant_percent": 0.6}, "valence_edge": {"shift_eV": -0.057, "weight_kept_percent": 99, "on_the_dopant_percent": 2.8}, "next_valleys": [{"band": "conduction", "at": "L", "from_the_edge_when_undoped_eV": 0.337, "change_eV": -0.014}], "free_electrons": {"with_the_dopant": {"fermi_level_above_the_conduction_edge_eV": 0.638, "fermi_level_above_the_valence_edge_eV": 2.198, "absorption_edge's_rise_eV": 0.69, "optical_mass_in_electron_masses": 0.208, "unscreened_plasma_energy_eV": 2.13}, "undoped_in_a_uniform_background": {"gap_change_eV": -0.015, "fermi_level_above_the_conduction_edge_eV": 0.654, "absorption_edge's_rise_eV": 0.681, "optical_mass_in_electron_masses": 0.207, "unscreened_plasma_energy_eV": 2.14}, "undoped_with_rigid_bands": {"fermi_level_above_the_conduction_edge_eV": 0.656, "absorption_edge's_rise_eV": 0.699, "optical_mass_in_electron_masses": 0.208, "unscreened_plasma_energy_eV": 2.13, "states_at_the_fermi_level_per_eV_cm3": 3.4e+21}}, "band_at_the_fermi_surface": {"slope_over_the_undoped_band's": 1.0, "at_each_pair_of_k_points": [1.0, 1.0, 1.0, 1.0], "with_only_the_seven_nearest_put_down_to_the_array": 1.0, "with_the_array's_own_slowing": 0.99, "weight_kept_percent": 98, "on_the_dopant_percent": 1.7, "mostly_in_its_shell": "s", "on_the_replaced_atom_when_undoped_percent": 1.2}, "scattering_potential_for_electrons_eV_ang3": 33.0}, "LAK, a meta-GGA made for gaps and bonding": {"k_mesh": "6×6×6, shifted off Γ", "spin": "It was run without spin.", "outcome": "Each dopant gives 1 free electron to the host's conduction band, or 6.9×10²⁰ cm⁻³.", "gap_change_eV": 0.017, "conduction_edge": {"shift_eV": -0.034, "weight_kept_percent": 96, "on_the_dopant_percent": 0.6}, "valence_edge": {"shift_eV": -0.051, "weight_kept_percent": 100, "on_the_dopant_percent": 2.8}, "next_valleys": [{"band": "conduction", "at": "L", "from_the_edge_when_undoped_eV": 0.269, "change_eV": -0.014}], "free_electrons": {"with_the_dopant": {"fermi_level_above_the_conduction_edge_eV": 0.575, "fermi_level_above_the_valence_edge_eV": 2.005, "absorption_edge's_rise_eV": 0.624, "optical_mass_in_electron_masses": 0.211, "unscreened_plasma_energy_eV": 2.12}, "undoped_in_a_uniform_background": {"gap_change_eV": -0.007, "fermi_level_above_the_conduction_edge_eV": 0.592, "absorption_edge's_rise_eV": 0.618, "optical_mass_in_electron_masses": 0.21, "unscreened_plasma_energy_eV": 2.12}, "undoped_with_rigid_bands": {"fermi_level_above_the_conduction_edge_eV": 0.593, "absorption_edge's_rise_eV": 0.626, "optical_mass_in_electron_masses": 0.21, "unscreened_plasma_energy_eV": 2.12, "states_at_the_fermi_level_per_eV_cm3": 4.2e+21}}, "band_at_the_fermi_surface": {"slope_over_the_undoped_band's": 1.0, "at_each_pair_of_k_points": [1.0, 1.0, 1.0, 1.0], "with_only_the_seven_nearest_put_down_to_the_array": 1.0, "with_the_array's_own_slowing": 0.99, "weight_kept_percent": 98, "on_the_dopant_percent": 2.0, "mostly_in_its_shell": "s", "on_the_replaced_atom_when_undoped_percent": 1.2}, "scattering_potential_for_electrons_eV_ang3": 30.0}, "agreement": "The methods agree on the number of free carriers. At the undoped lattice the gap widens in HSE06, r²SCAN, TASK and LAK. Against the rigid bands', the optical mass changes by no more than 8% in HSE06, r²SCAN, TASK and LAK."}, "run_times": ["PBEsol relaxation of a doped cell in VASP, 6 runs (64 atoms): 177 to 380 s each on 8 vCPUs (AMD EPYC, Intel Xeon).", "r²SCAN relaxation of a doped cell in VASP, 3 runs (64 atoms): 1,786 to 2,990 s each on 32 vCPUs (AMD EPYC).", "r²SCAN bands of the doped cell in VASP (64 atoms): 1,167 s on 32 vCPUs (AMD EPYC).", "r²SCAN stress of the doped cell in VASP (64 atoms): 1,796 s on 32 vCPUs (Intel Xeon).", "r²SCAN stress of the undoped cell in VASP (64 atoms): 769 s on 32 vCPUs (AMD EPYC).", "r²SCAN bands of the undoped cell in VASP (64 atoms): 1,124 s on 32 vCPUs (AMD EPYC).", "r²SCAN bands of the undoped cell with carriers in a uniform background in VASP (64 atoms): 904 s on 32 vCPUs (AMD EPYC).", "TASK bands of the doped cell in VASP (64 atoms): 1,356 s on 32 vCPUs (AMD EPYC).", "TASK bands of the undoped cell in VASP (64 atoms): 997 s on 32 vCPUs (AMD EPYC).", "TASK bands of the undoped cell with carriers in a uniform background in VASP (64 atoms): 976 s on 32 vCPUs (AMD EPYC).", "LAK bands of the doped cell in VASP (64 atoms): 1,081 s on 32 vCPUs (AMD EPYC).", "LAK bands of the undoped cell in VASP (64 atoms): 998 s on 32 vCPUs (AMD EPYC).", "LAK bands of the undoped cell with carriers in a uniform background in VASP (64 atoms): 907 s on 32 vCPUs (AMD EPYC).", "HSE06 bands of the doped cell in VASP (64 atoms): 6,677 s on 32 vCPUs (AMD EPYC).", "HSE06 bands of the undoped cell in VASP (64 atoms): 5,250 s on 32 vCPUs (Intel Xeon).", "HSE06 bands of the undoped cell with carriers in a uniform background in VASP (64 atoms): 5,019 s on 32 vCPUs (AMD EPYC)."]}